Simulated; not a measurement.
{"formula": "CoRh2", "space_group": "Cm", "property": "Bader charges", "method": {"name": "r²SCAN, with Bader's analysis of the density", "program": "our DFT code", "known_error": "In our tests on over 100 crystals, our DFT code's and VASP's mean charges of an element differed by 0.01 e in the median, and by about 0.3 e at most, in perchlorates, where our DFT code's match a calculation with all the electrons."}, "notes": ["Sites are numbered by element in the order of the structure's list, and are given only where an element's atoms differ by 0.05 e or more.", "A Bader charge is not an oxidation state: in a salt it's usually smaller, and in an alloy it also counts how the atoms share the space.", "Our own script averages the atoms' charges, and gives any maximum of the density on a bond between two like atoms of a non-metal or metalloid to those atoms.", "Electrons between the atoms, as in an electride, count as an atom's unless the density has a maximum there.", "The remaining notes are on the crystal's structure and ground state.", "r²SCAN puts the magnetic metals Cr, Fe and Co too low in energy beside many of their compounds, so one that has been made can seem unstable, most of all where that element is among its competing phases.", "r²SCAN can give a metal moments that are too large, or that the real one lacks, and can choose the wrong order."], "caution": "The crystal's structure or ground state is in some doubt; see the notes after the results.", "values": {"mean_charges_e": {"Co": 0.37, "Rh": -0.19}, "charges_of_unlike_sites_e": {"Rh1": -0.2, "Rh2": -0.16, "Rh3": -0.16, "Rh4": -0.23}, "mean_basin_volumes_Å3": {"Co": 10.6, "Rh": 14.2}}, "structure": {"cell": {"a": 9.619, "b": 2.666, "c": 6.294, "beta": 104.22}, "sites": [["Co", "2a", 0, 0, 0], ["Co", "2a", 0.3351, 0, 0.678], ["Rh", "2a", 0.053, 0, 0.6241], ["Rh", "2a", 0.3935, 0, 0.2823], ["Rh", "2a", 0.6698, 0, 0.3403], ["Rh", "2a", 0.7261, 0, 0.9471]], "relaxed_in": "r²SCAN", "starting_structure": "a calculated one from the Alexandria database"}, "ground_state": {"method": "r²SCAN", "program": "our DFT code", "energy_above_hull_meV_per_atom": 40, "magnetic_order": "ferromagnetic"}, "notes_on_the_results": {"notes": ["The remaining notes are on the crystal's structure and ground state.", "The ground state leaves out spin–orbit coupling, which is strong on Rh, and can change or remove the moments, and with them the order and any gap."]}, "run_times": {"this_property": ["Our DFT code, r²SCAN single point with Bader charges (6 atoms, 1,152 k-points, spin-polarised): 2.0 min on 16 vCPUs (Intel Xeon)."]}}